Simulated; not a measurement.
{"formula": "C8H5ClN2O2", "space_group": "P2_1/c", "property": "orbital make-up of the electronic states", "method": {"name": "r²SCAN+rVV10, with Löwdin's projections of the states", "program": "our DFT code", "known_error": "In our tests on 61 crystals, our DFT code and VASP agreed within 0.05 eV on a centre and 1 point on a share nine times in ten, but another choice of orbitals often changes a share by 10 to 60% of itself, and typically moves a centre by 0.1 eV, or by 0.3 for an early metal's d and 0.7 for a metal's p."}, "notes": ["Our DFT code projects the states on free atoms' orbitals, made orthogonal by Löwdin's method, and our own script averages over energy, so counts and shares are approximate.", "A shell's centre is the mean energy of the middle 80% of its filled states, over all its element's atoms, and its marks are the means around their 10% and 90% points. Its count includes its share of the bonds, so a formally empty shell has one too.", "Energies are from the valence-band top, and states are counted down to −12 eV. A shell may have gaps between its marks, so its centre is a mean and needn't be a level. Weight in a distant band can pull a mark far out, and the centre too.", "The shares of the highest filled and the lowest empty state are means over any states that are degenerate with them. Those within 0.3 eV can differ, since a flatter band nearby can outweigh that state.", "The rest of the states lies in shells that aren't named, such as most elements' outer s, or in no orbital, as between the atoms.", "The remaining notes are on the crystal's structure and ground state.", "In a crystal of molecules, the gap in r²SCAN+rVV10 was typically 35 to 45% narrower than by G₀W₀ in our tests."], "caution": "Some of these results are doubtful; see the notes after them.", "values": {"filled_shells": {"C 2p": {"electrons_per_atom": 2.5, "centre_eV": -5.24, "lower_mark_eV": -9.5, "upper_mark_eV": -1.2}, "H 1s": {"electrons_per_atom": 0.6, "centre_eV": -6.68, "lower_mark_eV": -10.1, "upper_mark_eV": -3.9}, "O 2p": {"electrons_per_atom": 4.5, "centre_eV": -4.57, "lower_mark_eV": -8.5, "upper_mark_eV": -1.3}, "N 2p": {"electrons_per_atom": 3.3, "centre_eV": -5.3, "lower_mark_eV": -9.7, "upper_mark_eV": -1.1}, "Cl 3p": {"electrons_per_atom": 5.1, "centre_eV": -3.38, "lower_mark_eV": -6.8, "upper_mark_eV": -1.7}}, "shares_within_0.3_eV_of_the_valence_band_top_percent": {"C 2p": 60, "N 2p": 17, "Cl 3p": 12, "O 2p": 10, "the rest": 1}, "shares_within_0.3_eV_of_the_conduction_band_bottom_percent": {"C 2p": 46, "N 2p": 34, "O 2p": 16, "the rest": 3}, "shares_of_the_highest_filled_state_percent": {"C 2p": 65, "N 2p": 14, "Cl 3p": 14, "O 2p": 6, "the rest": 1}, "shares_of_the_lowest_empty_state_percent": {"C 2p": 44, "N 2p": 35, "O 2p": 17, "the rest": 3}}, "structure": {"cell": {"a": 7.189, "b": 7.433, "c": 14.144, "beta": 93.24}, "sites": [["C", "4e", 0.0884, 0.2131, 0.4288], ["C", "4e", 0.1448, 0.1042, 0.8984], ["C", "4e", 0.2252, 0.1423, 0.0556], ["C", "4e", 0.2297, 0.0158, 0.9814], ["C", "4e", 0.2954, 0.1042, 0.1462], ["C", "4e", 0.305, 0.6542, 0.4979], ["C", "4e", 0.3703, 0.5668, 0.6627], ["C", "4e", 0.3742, 0.6914, 0.5897], ["H", "4e", 0.0906, 0.6326, 0.2281], ["H", "4e", 0.1024, 0.0932, 0.5631], ["H", "4e", 0.2875, 0.2004, 0.2034], ["H", "4e", 0.3085, 0.7535, 0.4422], ["H", "4e", 0.4246, 0.6039, 0.7328], ["O", "4e", 0.0058, 0.0955, 0.3805], ["O", "4e", 0.1447, 0.616, 0.294], ["N", "4e", 0.1019, 0.0564, 0.8123], ["N", "4e", 0.1396, 0.1998, 0.5221], ["Cl", "4e", 0.4696, 0.5974, 0.1145]], "relaxed_in": "r²SCAN+rVV10", "starting_structure": "a measured one from the Crystallography Open Database"}, "ground_state": {"method": "r²SCAN+rVV10", "program": "our DFT code", "energy_above_hull_meV_per_atom": 342, "magnetic_order": "none"}, "notes_on_the_results": {"notes": ["What a shell has below the lowest energy that is counted, as in the 2s bands of N, O and F, is left out, so its count can be short. That limit may run through a band here, so the marks and centres of H 1s may depend on it.", "The remaining notes are on the crystal's structure and ground state.", "Its volume ends 5% smaller than in the measured structure from which it began. The calculation leaves out thermal and zero-point expansion."]}, "run_times": {"this_property": ["Our DFT code, r²SCAN+rVV10 single point with density of states (72 atoms, 48 k-points, 256-point k-mesh for the density of states): 4.2 min on 16 vCPUs (Intel Xeon)."]}}